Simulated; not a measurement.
{"series": "Films of YCu5 (space group P6/mmm) with diffuse faces", "what_changes": "the face and the current's direction", "about": "These values are gathered from the members' own records, and the series may have further members that aren't given here. A pair of members is compared in the methods that have both. The methods disagree on it if two put it in opposite orders, each by more than any stated margin, and it's otherwise too close to tell if one is within that margin. Signs are counted likewise. A percentage is null where the mean size is within the margin. Agreement between methods doesn't show that they're right.", "quantities": [{"quantity": "the resistivity at 10 nm and 295 K, in µΩ cm", "methods_and_checks": ["Plane-wave PAW DFT, on perfect crystals, each at its functional's own 0 K lattice. Each film or square line is a flawless single crystal at 295 K, with the bulk's bands, and with walls that are assumed to scatter every electron diffusely. Grain boundaries, liners, surface states and confinement are left out, so the narrowest widths only show that model's limit. It's solved in the relaxation-time approximation, in which each state takes the transport time of the nearest patch of the Fermi surface in the bulk's full Boltzmann solution for scattering by phonons. A mean is over 192 evenly spread orientations, as for long grains in series. This model passed its lab check on elemental metals' films. With diffuse faces the main method differed from 16 measured rises in resistivity of thin single-crystal films, of 6 elemental metals and nearly all from one laboratory, by 39% on average (12 too low), where our limit for passing is 50%, and gave about half of the one magnet's. It differed from 12 less certain values by a factor of 1.5 on average. An earlier study of this model missed a stricter limit on more films. Lines are unchecked. No compound has a firm check. The indices count a conventional cell whose a, b and c are 4.99, 4.99 and 4.04 Å."], "members": [{"member": "(0001), with the current along [11-20]", "r²SCAN": 17.1, "PBEsol": 19.3, "RPBE": 19.5, "r²SCAN with spin–orbit coupling": 17.4}, {"member": "(0001), with the current at right angles to [11-20]", "r²SCAN": 17.1, "PBEsol": 19.3, "RPBE": 19.5, "r²SCAN with spin–orbit coupling": 17.4}, {"member": "(10-10), with the current along [0001]", "r²SCAN": 7.36, "PBEsol": 7.95, "RPBE": 8.08, "r²SCAN with spin–orbit coupling": 7.44}, {"member": "(10-10), with the current at right angles to [0001]", "r²SCAN": 16.2, "PBEsol": 18.2, "RPBE": 18.3, "r²SCAN with spin–orbit coupling": 16.5}, {"member": "(11-20), with the current along [0001]", "r²SCAN": 7.46, "PBEsol": 8.06, "RPBE": 8.19, "r²SCAN with spin–orbit coupling": 7.55}, {"member": "(11-20), with the current at right angles to [0001]", "r²SCAN": 19.6, "PBEsol": 21.0, "RPBE": 21.5, "r²SCAN with spin–orbit coupling": 19.9}, {"member": "(10-11), with the current along [-12-10]", "r²SCAN": 18.1, "PBEsol": 20.1, "RPBE": 20.4, "r²SCAN with spin–orbit coupling": 18.4}, {"member": "(10-11), with the current at right angles to [-12-10]", "r²SCAN": 15.8, "PBEsol": 16.7, "RPBE": 17.3, "r²SCAN with spin–orbit coupling": 16.1}], "agreement": {"margin": 0.2, "all methods": {"on_each_member's_sign": {"agree": 8, "disagree": 0}, "on_each_pair's_order": {"agree": 26, "disagree": 0, "too_close_to_tell": 2}}, "PBEsol against r²SCAN": {"on_each_member's_sign": {"agree": 8, "disagree": 0}, "on_each_pair's_order": {"agree": 26, "disagree": 0, "too_close_to_tell": 2}, "mean_difference": 1.49, "mean_absolute_difference_as_percent_of_the_mean_size": 10.0, "mean_absolute_difference_in_changes_between_members_as_percent_of_their_mean_size": 16.1}, "RPBE against r²SCAN": {"on_each_member's_sign": {"agree": 8, "disagree": 0}, "on_each_pair's_order": {"agree": 26, "disagree": 0, "too_close_to_tell": 2}, "mean_difference": 1.76, "mean_absolute_difference_as_percent_of_the_mean_size": 11.8, "mean_absolute_difference_in_changes_between_members_as_percent_of_their_mean_size": 15.8}, "r²SCAN with spin–orbit coupling against r²SCAN": {"on_each_member's_sign": {"agree": 8, "disagree": 0}, "on_each_pair's_order": {"agree": 26, "disagree": 0, "too_close_to_tell": 2}, "mean_difference": 0.246, "mean_absolute_difference_as_percent_of_the_mean_size": 1.7, "mean_absolute_difference_in_changes_between_members_as_percent_of_their_mean_size": 1.8}}}]}